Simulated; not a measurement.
{"formula": "K2TiSe3", "space_group": "C2/c", "property": "electric field gradients and quadrupole couplings", "method": {"name": "r²SCAN+rVV10", "program": "dft", "known_error": "In our tests on 74 crystals, 83 quadrupole couplings of various elements lay typically 10% from the measured ones, and within 25% four times in five, though small ones can be far off."}, "notes": ["The gradients are for atoms at rest. Vzz is the tensor's principal value of largest size. A coupling is the size of eQVzz/h, for the isotope's tabulated quadrupole moment Q (Stone, IAEA, INDC(NDS)-0833, 2021). A site's number counts its element's sites in the structure's order.", "The remaining notes are on the crystal's structure and ground state.", "The gap in r²SCAN+rVV10 is typically 20 to 30% too narrow, by our tests."], "caution": "Some of these results are doubtful; see the notes after them.", "structure": {"cell": {"a": 11.978, "b": 8.61, "c": 6.844, "beta": 95.26}, "sites": [["K", "8f", 0.1569, 0.1683, 0.2047], ["Ti", "4e", 0, 0.5848, 0.25], ["Se", "4e", 0, 0.8558, 0.25], ["Se", "8f", 0.1422, 0.4754, 0.4994]], "relaxed_in": "r²SCAN+rVV10", "starting_structure": "a calculated one, made by putting other elements into a structure from the Materials Project or the Crystallography Open Database and relaxing it with the learned potential PET-OMat"}, "values": {"sites": {"K": {"Vzz_1e21_V_per_m2": 1.68, "asymmetry": 0.36, "isotope": "39K", "quadrupole_coupling_size_MHz": 2.45, "highest_NQR_line_MHz": 1.25}, "Ti": {"Vzz_1e21_V_per_m2": -1.06, "asymmetry": 0.75, "Vzz_axis": "at 90° to its shortest bond (to Se)", "isotope": "49Ti", "quadrupole_coupling_size_MHz": 6.36, "highest_NQR_line_MHz": 1.28}, "Se1": {"Vzz_1e21_V_per_m2": -2.08, "asymmetry": 0.38}, "Se2": {"Vzz_1e21_V_per_m2": -5.01, "asymmetry": 0.83}}}, "ground_state": {"method": "r²SCAN+rVV10", "program": "dft", "energy_above_hull_meV_per_atom": 0, "magnetic_order": "none"}, "notes_on_the_results": {"notes": ["Where the asymmetry is near 1, Vzz's sign and axis say little."]}, "run_times": {"this_property": ["r²SCAN+rVV10 single point with electric field gradients (12 atoms, 147 k-points): 24 s on 16 vCPUs (Intel Xeon)."]}}